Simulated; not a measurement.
{"formula": "LiAgPd2F6", "space_group": "R3", "property": "electric field gradients and quadrupole couplings", "method": {"name": "r²SCAN", "program": "dft", "known_error": "In our tests on 74 crystals, none a known magnet or with a U, 83 quadrupole couplings lay typically 10% from the measured ones, but small ones can be far off, and in four salts with nearly degenerate d orbitals Fe's Mössbauer splittings were mostly 1.6 to 3 times too large."}, "notes": ["The gradients are for atoms at rest. Vzz is the tensor's principal value of largest size. A coupling is the size of eQVzz/h, for the isotope's tabulated quadrupole moment Q (Stone, IAEA, INDC(NDS)-0833, 2021). A site's number counts its element's sites in the structure's order.", "The gradients are those of the magnetic state, whose order, uneven filling of the orbitals or slight distortion can give a site a gradient or an asymmetry that the structure's symmetry forbids. Where it makes a site's atoms differ, the largest is given. An NQR line leaves out the hyperfine field of that order, which would split it.", "The remaining notes are on the crystal's structure and ground state.", "r²SCAN can choose the wrong magnetic order, or give one to a crystal that really has none."], "caution": "Some of these results are doubtful; see the notes after them.", "structure": {"cell": {"a": 5.574, "c": 14.726}, "sites": [["Li", "3a", 0, 0, 0], ["Ag", "3a", 0, 0, 0.4807], ["Pd", "3a", 0, 0, 0.2035], ["Pd", "3a", 0, 0, 0.6931], ["F", "9b", 0.0023, 0.3387, 0.9491], ["F", "9b", 0.0758, 0.7177, 0.7706]], "relaxed_in": "r²SCAN", "starting_structure": "a calculated one from the Alexandria database"}, "values": {"sites": {"Li": {"Vzz_1e21_V_per_m2": 0.071, "asymmetry": 0.0, "Vzz_axis": "along c", "isotope": "7Li", "quadrupole_coupling_size_MHz": 0.069, "highest_NQR_line_MHz": 0.034}, "Ag": {"Vzz_1e21_V_per_m2": 6.63, "asymmetry": 0.0}, "Pd1": {"Vzz_1e21_V_per_m2": null}, "Pd2": {"Vzz_1e21_V_per_m2": null}, "F1": {"Vzz_1e21_V_per_m2": 9.06, "asymmetry": 0.63}, "F2": {"Vzz_1e21_V_per_m2": 11.5, "asymmetry": 0.4}}}, "ground_state": {"method": "r²SCAN", "program": "dft", "energy_above_hull_meV_per_atom": 41, "magnetic_order": "ferrimagnetic"}, "notes_on_the_results": {"notes": ["In 10²¹ V/m², Vzz comes out as +0.45 (asymmetry 0.00) at Pd1 and −0.66 (asymmetry 0.00) at Pd2. That isn't given as a value, since it's what is left of large parts that cancel, on which our codes have disagreed.", "The remaining notes are on the crystal's structure and ground state.", "Its opposed Pd moments are equal, as in an antiferromagnet, and it counts as ferrimagnetic only because no symmetry relates their sites.", "Without a U, the gap in r²SCAN of a compound with moments on an open d shell can be several times too narrow."]}, "run_times": {"this_property": ["r²SCAN single point with electric field gradients (10 atoms, 7×7×7 k-mesh, spin-polarised): 18 s on 16 vCPUs (Intel Xeon)."]}}